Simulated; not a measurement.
{"formula": "La3RhCu2In3", "space_group": "P-62m", "property": "orbital make-up of the electronic states", "method": {"name": "r²SCAN, with Löwdin's projections of the states", "program": "our DFT code", "known_error": "In our tests on 61 crystals, our DFT code and VASP agreed within 0.05 eV on a centre and 1 point on a share nine times in ten, but another choice of orbitals often changes a share by 10 to 60% of itself, and typically moves a centre by 0.1 eV, or by 0.3 for an early metal's d and 0.7 for a metal's p."}, "notes": ["Our DFT code projects the states on free atoms' orbitals, made orthogonal by Löwdin's method, and our own script averages over energy, so counts and shares are approximate.", "A shell's centre is the mean energy of the middle 80% of its filled states, over all its element's atoms, and its marks are the means around their 10% and 90% points. Its count includes its share of the bonds, so a formally empty shell has one too.", "Energies are from the Fermi level, and states are counted down to −12 eV, or −17 for La 5d, In 5s and In 5p. A shell may have gaps between its marks, so its centre is a mean and needn't be a level. Weight in a distant band can pull a mark far out, and the centre too.", "Densities of states are of both spins, and are converged to about 5%, except beside narrow peaks and in dips. Those at the Fermi level are averaged over about 0.1 eV, so beside a steep edge they take in its tail.", "The rest of the states lies in shells that aren't named, such as most elements' outer s, or in no orbital, as between the atoms. Most metals' empty p shells aren't projected on, so their neighbours' counts and shares take in part of that weight.", "The d shell of La is wide enough to take in part of the neighbours' states, so its weight in the filled states and at the Fermi level can be too high.", "The f shell of La is empty in the free atom, so its count is mixed in from other states, and its weight in the filled states and at the Fermi level depends much on the projection.", "These states are calculated without spin–orbit coupling, which would split In 5p."], "structure": {"cell": {"a": 7.445, "c": 4.407}, "sites": [["La", "3f", 0.4096, 0, 0], ["Rh", "1a", 0, 0, 0], ["Cu", "2d", "1/3", "2/3", 0.5], ["In", "3g", 0.7579, 0, 0.5]], "relaxed_in": "r²SCAN", "starting_structure": "a calculated one from the Open Quantum Materials Database"}, "values": {"filled_shells": {"La 5d": {"electrons_per_atom": 2.2, "centre_eV": -2.01, "lower_mark_eV": -5.1, "upper_mark_eV": -0.2}, "La 4f": {"electrons_per_atom": 0.2, "centre_eV": -1.36, "lower_mark_eV": -3.5, "upper_mark_eV": -0.1}, "Rh 4d": {"electrons_per_atom": 8.4, "centre_eV": -2.13, "lower_mark_eV": -3.3, "upper_mark_eV": -1.1}, "Cu 3d": {"electrons_per_atom": 9.7, "centre_eV": -3.16, "lower_mark_eV": -3.4, "upper_mark_eV": -2.8}, "In 5s": {"electrons_per_atom": 1.1, "centre_eV": -5.62, "lower_mark_eV": -7.5, "upper_mark_eV": -2.0}, "In 5p": {"electrons_per_atom": 2.1, "centre_eV": -2.13, "lower_mark_eV": -5.1, "upper_mark_eV": -0.3}}, "states_at_the_fermi_level_per_eV_per_atom": 0.81, "mean_states_per_eV_per_atom_in_ranges_from_the_fermi_level": {"−1.5 to 0 eV": 0.63, "−0.3 to 0 eV": 0.75, "0 to 0.3 eV": 1.0, "0 to 1.5 eV": 0.6}, "shares_at_the_fermi_level_percent": {"La 5d": 45, "In 5p": 28, "Rh 4d": 9, "La 4f": 5, "Cu 3d": 2, "In 5s": 1, "the rest": 10}, "states_at_the_fermi_level_per_eV_per_atom_of_its_element": {"La 5d": 1.11, "La 4f": 0.12, "Rh 4d": 0.63, "Cu 3d": 0.085, "In 5s": 0.028, "In 5p": 0.69}}, "ground_state": {"method": "r²SCAN", "program": "our DFT code", "energy_above_hull_meV_per_atom": 42, "magnetic_order": "none"}, "notes_on_the_results": {"notes": ["Within 1.5 eV of the Fermi level the density of states, per eV and atom and averaged over about 0.1 eV, is highest (1.09) at +0.20 eV. It stays above half of that from −0.97 to +0.53 eV. Within 1.5 eV of the Fermi level it is lowest (0.28) at +0.90 eV."]}, "run_times": {"this_property": ["Our DFT code, r²SCAN single point with density of states (9 atoms, 288 k-points, 1,500-point k-mesh for the density of states): 46 s on 16 vCPUs (AMD EPYC)."]}}